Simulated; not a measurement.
{"formula": "K2Mg2O3", "space_group": "P2_1/c", "property": "band gap", "method": {"name": "HSE06, without phonons or spin–orbit coupling, but for the values that name the coupling", "program": "dft", "known_error": "In our tests on four oxides of alkali or alkaline-earth metals to which it gave over 4 eV, HSE06 was 1.0 to 1.7 eV narrower than the measured band gap."}, "notes": ["In hindsight, the tests on four oxides probably overstate HSE06's error by about a fifth, since for Li₂O and CaO they set its indirect gap against a measured one that is probably direct. With its direct gaps for those two, HSE06 is about 0.8 to 1.35 eV too narrow."], "caution": "The crystal's structure or ground state is in some doubt; see the notes after the results.", "values": {"band_gap_eV": 4.63, "gap_type": "direct", "valence_top_at": "Γ", "conduction_bottom_at": "Γ", "least_direct_gap_eV": 4.63, "band_gap_with_spin_orbit_eV": 4.63}, "structure": {"cell": {"a": 5.864, "b": 6.195, "c": 6.315, "beta": 113.79}, "sites": [["K", "4e", 0.1794, 0.1286, 0.4275], ["Mg", "4e", 0.3371, 0.6071, 0.576], ["O", "2a", 0, 0, 0], ["O", "4e", 0.4171, 0.6427, 0.2948]], "relaxed_in": "r²SCAN", "starting_structure": "a calculated one from the Materials Project"}, "ground_state": {"method": "r²SCAN", "program": "dft", "energy_above_hull_meV_per_atom": 23, "band_gap_eV": 3.72, "magnetic_order": "none"}, "notes_on_the_results": {"notes": ["Spin–orbit coupling doesn't change the gap in r²SCAN on this structure, and so is taken not to change HSE06's.", "The remaining notes are on the crystal's structure and ground state.", "Learned potentials relaxed some other structures of this formula and put them higher, and DFT didn't calculate them, so one may still be lower."]}, "run_times": {"this_property": ["HSE06 single point with band energies (14 atoms, 24 k-points, bands at 5 k-points): 14 s on 16 vCPUs (Intel Xeon).", "r²SCAN+SOC single point with band energies (14 atoms, 48 k-points, with a search for the band edges over many further k-points): 17 s on 16 vCPUs (Intel Xeon).", "Together these used 8.3 vCPU-minutes.", "Of these, the runs added for a study of the band edges with spin–orbit coupling (methods run: r²SCAN+SOC) used 4.5 vCPU-minutes.", "A calculation may also rest on runs that weren't added for it."]}}